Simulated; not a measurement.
{"formula": "ScZn11Ge", "space_group": "C2/m", "property": "electric field gradients and quadrupole couplings", "method": {"name": "r²SCAN", "program": "dft", "known_error": "In our tests on 74 crystals, 83 quadrupole couplings of various elements lay typically 10% from the measured ones, and within 25% four times in five, though small ones can be far off."}, "notes": ["The gradients are for atoms at rest. Vzz is the tensor's principal value of largest size. A coupling is the size of eQVzz/h, for the isotope's tabulated quadrupole moment Q (Stone, IAEA, INDC(NDS)-0833, 2021). A site's number counts its element's sites in the structure's order."], "caution": "Some of these results are doubtful; see the notes after them.", "values": {"sites": {"Sc": {"Vzz_1e21_V_per_m2": 1.45, "asymmetry": 0.27, "Vzz_axis": "at 60° to its shortest bond (to Zn)", "isotope": "45Sc", "quadrupole_coupling_size_MHz": 7.72, "highest_NQR_line_MHz": 1.64}, "Zn1": {"Vzz_1e21_V_per_m2": 2.48, "asymmetry": 0.69, "isotope": "67Zn", "quadrupole_coupling_size_MHz": 7.31, "highest_NQR_line_MHz": 2.04}, "Zn2": {"Vzz_1e21_V_per_m2": -1.02, "asymmetry": 0.76, "isotope": "67Zn", "quadrupole_coupling_size_MHz": 3.01, "highest_NQR_line_MHz": 0.828}, "Zn3": {"Vzz_1e21_V_per_m2": -1.58, "asymmetry": 0.6, "isotope": "67Zn", "quadrupole_coupling_size_MHz": 4.67, "highest_NQR_line_MHz": 1.32}, "Zn4": {"Vzz_1e21_V_per_m2": -4.08, "asymmetry": 0.98, "isotope": "67Zn", "quadrupole_coupling_size_MHz": 12.0, "highest_NQR_line_MHz": 3.19}, "Ge": {"Vzz_1e21_V_per_m2": 2.14, "asymmetry": 0.54, "isotope": "73Ge", "quadrupole_coupling_size_MHz": 10.1, "highest_NQR_line_MHz": 1.65}}}, "structure": {"cell": {"a": 5.253, "b": 12.284, "c": 6.648, "beta": 113.32}, "sites": [["Sc", "2a", 0, 0, 0], ["Zn", "2d", 0, 0.5, 0.5], ["Zn", "4e", 0.25, 0.25, 0], ["Zn", "8j", 0.0962, 0.3916, 0.212], ["Zn", "8j", 0.1926, 0.1789, 0.3509], ["Ge", "2c", 0, 0, 0.5]], "relaxed_in": "r²SCAN", "starting_structure": "a calculated one from the Alexandria database"}, "ground_state": {"method": "r²SCAN", "program": "dft", "energy_above_hull_meV_per_atom": 85, "magnetic_order": "none"}, "notes_on_the_results": {"notes": ["At Zn1, Zn2, Zn3, Zn4 and Ge, a coarser mesh of k-points may change the gradient by up to a quarter, or by 0.04 × 10²¹ V/m² where it is small.", "Where the asymmetry is near 1, Vzz's sign and axis say little."]}, "run_times": {"this_property": ["r²SCAN single point with electric field gradients, 2 runs (13 atoms): 17 s (450 k-points) and 18 s (960 k-points) on 16 vCPUs (AMD EPYC)."]}}